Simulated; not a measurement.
{"film": "amorphous In–Ga–Zn oxide (In:Ga:Zn = 1:1:4)", "defect": "an oxygen vacancy", "method": "Plane-wave PAW DFT in VASP 6.6.1, with the potentials In_d, Ga_d_GW, Zn, O and H, at 450 eV, in a periodic amorphous cell of about 72 metal atoms, made self-consistent at the one k-point (¼, ¼, ¼). Each run begins with a rough one in PBEsol, which in a charged cell gives a BRMIX warning, as it starts from neutral atoms. Every run is a single point at a structure that r²SCAN relaxed in our DFT code, in a cell that a learned potential had quenched. A defect's structure is a minimum from a search about one site. It needn't be the lowest there, nor its charge the stable one. The cell has one defect for about 100 O, and a uniform background cancels any charge. Its O are matched to the perfect film's by the least movement, which also names any vacant site, and a distance from the defect is from the nearest of that site and its H. r²SCAN and LAK are meta-GGAs, and HSE06 is a screened hybrid. A hyperfine coupling, as ESR or ENDOR sees it, is between the cell's one unpaired electron and a nucleus, with the atoms at rest, scalar relativity and no spin–orbit coupling. It has an isotropic (Fermi contact) part and a dipolar one, and its principal values include both. The core's polarisation is included for O, and left out for the metals. The nuclear g-factors are 5.586 for ¹H, −0.758 for ¹⁷O, 1.231 for ¹¹⁵In, 1.344 for ⁶⁹Ga and 0.350 for ⁶⁷Zn, from PySCF's table. An atom's spin is that within its own sphere, so the atoms' spins add up to less than one, and H's small sphere holds only about 37% of a neutral H atom's. The spread is the share of the atoms over which the spin lies, by the participation ratio of their spins' sizes. The pattern's standard deviation is that in field of all the ESR lines together, resolved splittings included, from the couplings of all the cell's In, Ga and H, taken as those isotopes, over all directions, at a g of 2 and in a much greater field. It isn't one line's width, and where one nucleus gives most of it, ESR may see separate lines. In, Ga and Zn count as bonded to O within 2.65, 2.35 and 2.5 Å, and to H within 2.45, 2.2 and 2.25, and H to O within 1.3.", "film's_making": "The film is modelled by 6 cubic, periodic and stoichiometric cells of 156 atoms, with no surface and no hydrogen of their own. A learned potential cooled each from a melt, at 10 K/ps from 1,900 to 700 K, at no pressure. 2 more of this film's cells were dropped for beginning to crystallise. r²SCAN relaxed the cells to zero pressure, though a cube keeps a shear stress of about 1 GPa, and aged them: it put a vacancy (neutral, and +2) or a proton at each O, or a hydride beside each metal atom, relaxed, undid that and relaxed again, and kept any form that was over 0.04 eV lower with no O–O or metal–metal bond. A wider search can still find lower ones. A sputtered or ALD film isn't made so, and its structure may differ.", "known_errors": "Such a form is almost never the stable one, and many sites have none. Of about 2,100, 99% lay over the mean of the two neighbouring charges in HSE06, and a neutral H atom by 1.7 to 3.2 eV. In eight small radicals in r²SCAN, each element's largest principal values were on average within 3% of those of PySCF with all electrons. In another, whose spin lies in a p orbital of O, r²SCAN's isotropic part there was 50% too large, and HSE06's 4%. At a Zn with spin in its d shell, the core's term that is left out can exceed the isotropic coupling. In six defects' cells in r²SCAN, four k-points moved the largest isotropic coupling by at most 3%, though in three the gap closed, so a larger cell, which wasn't tried, might not hold the electron so. LAK's and HSE06's values are at r²SCAN's structure, and would differ at their own. No second code has repeated a film.", "lab_check": "Against the largest principal values at ten nuclei, of interstitial Zn in ZnSe, H in CaF₂, muonium in MgO and the radicals ZnH, GaO and InO, HSE06's median miss was 5%, with eight within 30%, which passes our bars of 15% and three quarters. r²SCAN's was 5%, and LAK's 6%. But the only Ga and In among them, in GaO and InO, were 46 and 68% too small in HSE06, 30 and 44% in r²SCAN, and 10 and 12% in LAK. We found no measured coupling of a vacancy, or in a film.", "series": "Hyperfine couplings: oxygen vacancies in amorphous In–Ga–Zn oxide (In:Ga:Zn = 1:1:4)", "cell": {"name": "cell 4, site 130", "atoms_with_no_defect": "In12 Ga12 Zn48 O84", "side_Å": 12.52, "film's_density_g/cm³": 5.7}, "charge": "+1", "metals_about_the_vacant_site_in_the_perfect_film": "InGaZn", "atoms_within_4_Å_of_the_defect_or_described_below,_by_their_numbers_in_this_cell,_xyz_in_Å": "the vacant site: 0.00 0.00 0.00; In 2: -0.04 -1.40 1.32; Zn 37: 1.10 1.78 -0.53; O 134: -0.42 2.10 -1.67; Ga 23: -0.54 -2.09 -1.85; O 126: -0.05 -2.84 -0.21; O 107: 1.56 2.09 1.31; O 116: 2.29 -1.30 1.24; O 84: 0.27 -0.83 -2.87; O 85: -2.24 -1.41 -1.52; O 120: -2.08 -1.35 1.79; Zn 53: 2.05 0.43 2.27; O 86: -1.67 1.63 2.29; Zn 42: -0.20 2.76 1.88; Zn 56: -0.52 0.89 -3.24; O 145: 0.48 -0.10 3.38; Zn 70: -3.27 -1.09 0.12; O 127: 2.61 1.90 -1.68; Zn 31: -3.05 1.91 1.11; Ga 13: -1.52 3.46 -1.08; In 10: -1.80 -0.06 3.54; In 7: 0.79 -1.81 4.80; Zn 29: 3.90 -1.15 0.09", "about_this_form": ["In r²SCAN this form's highest filled level lies over the conduction edge or within 0.6 eV of it, so in a larger cell the band may take its electrons.", "The perfect film here is a lower form of the cell, to which the search for this defect led."], "electrons": "one more than O²⁻, OH⁻, H⁻ and H₂ need", "spin's_spread": {"r²SCAN": 0.06, "LAK": 0.055, "HSE06": 0.043}, "atom_with_the_most_spin_in_its_sphere": {"r²SCAN": "In 2", "LAK": "In 2", "HSE06": "In 2"}, "nuclei,_which_are_any_H_and_the_atoms_with_the_most_spin_or_contact_density": [{"nucleus": "¹¹⁵In of atom 2", "neighbours": "O at 2.09, 2.11, 2.24, 2.34 and 2.49 Å; nearest metal Zn at 2.94 Å", "from_the_defect_Å": 1.93, "in_the_perfect_film": "O at 2.10, 2.12, 2.15, 2.17, 2.23 and 2.33 Å; nearest metal Ga at 2.90 Å", "moved_from_there_Å": 0.19, "spin_in_s,_p_and_d": {"r²SCAN": "0.123 0.052 0.004", "LAK": "0.131 0.058 0.002", "HSE06": "0.155 0.055 0.006"}, "isotropic_coupling_MHz": {"r²SCAN": 3920, "LAK": 4014, "HSE06": 4493}, "principal_values_MHz": {"r²SCAN": [3863, 3865, 4031], "LAK": [3949, 3952, 4142], "HSE06": [4428, 4431, 4620]}}, {"nucleus": "¹⁷O of atom 120", "neighbours_(and_how_many_O_each_metal_has)": "Zn at 2.00 Å (4 O), Zn at 2.07 Å (4 O), In at 2.09 Å (5 O), In at 2.19 Å (6 O)", "from_the_defect_Å": 3.06, "in_the_perfect_film": "Zn at 2.00 Å (4 O), Zn at 2.06 Å (4 O), In at 2.12 Å (6 O), In at 2.17 Å (6 O)", "moved_from_there_Å": 0.06, "spin_in_s,_p_and_d": {"r²SCAN": "0.007 0.045 0.000", "LAK": "0.006 0.049 0.000", "HSE06": "0.008 0.047 0.000"}, "isotropic_coupling_MHz": {"r²SCAN": -59.9, "LAK": -60.4, "HSE06": -68.1}, "principal_values_MHz": {"r²SCAN": [-50.9, -51.1, -77.7], "LAK": [-51.5, -51.7, -78.0], "HSE06": [-58.2, -58.5, -87.6]}}, {"nucleus": "¹⁷O of atom 116", "neighbours_(and_how_many_O_each_metal_has)": "Ga at 1.89 Å (4 O), Zn at 1.99 Å (4 O), Zn at 2.02 Å (4 O), In at 2.34 Å (5 O)", "from_the_defect_Å": 2.91, "in_the_perfect_film": "Ga at 1.89 Å (4 O), Zn at 1.97 Å (4 O), Zn at 2.06 Å (4 O), In at 2.33 Å (6 O)", "moved_from_there_Å": 0.11, "spin_in_s,_p_and_d": {"r²SCAN": "0.011 0.033 0.000", "LAK": "0.011 0.038 0.000", "HSE06": "0.013 0.034 0.000"}, "isotropic_coupling_MHz": {"r²SCAN": -107, "LAK": -109, "HSE06": -120}, "principal_values_MHz": {"r²SCAN": [-101, -101, -120], "LAK": [-103, -103, -122], "HSE06": [-112, -113, -135]}}, {"nucleus": "⁶⁷Zn of atom 37", "neighbours": "O at 1.90, 1.92 and 1.94 Å; nearest metal Zn at 2.91 Å", "from_the_defect_Å": 2.16, "in_the_perfect_film": "O at 1.89, 1.90, 2.03 and 2.14 Å; nearest metal Zn at 2.93 Å", "moved_from_there_Å": 0.35, "spin_in_s,_p_and_d": {"r²SCAN": "0.007 0.005 0.005", "LAK": "0.006 0.004 0.007", "HSE06": "0.007 0.005 0.004"}, "isotropic_coupling_MHz": {"r²SCAN": 32.0, "LAK": 25.1, "HSE06": 29.1}, "principal_values_MHz": {"r²SCAN": [29.9, 31.2, 34.9], "LAK": [22.6, 24.1, 28.7], "HSE06": [27.1, 28.2, 32.1]}}, {"nucleus": "⁶⁷Zn of atom 29", "neighbours": "O at 1.96, 1.97, 1.99 and 2.06 Å; nearest metal Zn at 3.03 Å", "from_the_defect_Å": 4.07, "in_the_perfect_film": "O at 1.97, 1.97, 1.97 and 2.05 Å; nearest metal Zn at 3.04 Å", "moved_from_there_Å": 0.07, "spin_in_s,_p_and_d": {"r²SCAN": "0.005 0.002 -0.001", "LAK": "0.004 0.002 -0.001", "HSE06": "0.005 0.003 0.000"}, "isotropic_coupling_MHz": {"r²SCAN": 21.3, "LAK": 19.2, "HSE06": 20.4}, "principal_values_MHz": {"r²SCAN": [20.9, 21.0, 22.1], "LAK": [18.8, 18.8, 19.9], "HSE06": [19.9, 20.0, 21.2]}}, {"nucleus": "¹¹⁵In of atom 7", "neighbours": "O at 2.15, 2.16, 2.18, 2.23, 2.24 and 2.38 Å; nearest metal Ga at 3.04 Å", "from_the_defect_Å": 5.19, "in_the_perfect_film": "O at 2.14, 2.16, 2.19, 2.21, 2.23 and 2.41 Å; nearest metal Ga at 3.07 Å", "moved_from_there_Å": 0.09, "spin_in_s,_p_and_d": {"r²SCAN": "0.005 0.001 0.000", "LAK": "0.004 0.001 0.000", "HSE06": "0.005 0.001 0.000"}, "isotropic_coupling_MHz": {"r²SCAN": 151, "LAK": 122, "HSE06": 137}, "principal_values_MHz": {"r²SCAN": [149, 150, 153], "LAK": [121, 121, 124], "HSE06": [135, 135, 139]}}], "ESR_pattern's_standard_deviation_mT": {"whole": {"r²SCAN": 402.8, "LAK": 412.3, "HSE06": 461.4}, "without_the_nucleus_that_adds_most": {"r²SCAN": 20.3, "LAK": 16.1, "HSE06": 17.3}}, "run_times": ["r²SCAN single point with spin, and hyperfine couplings, in VASP (155 atoms): 2,239 s on 16 vCPUs (Intel Xeon).", "LAK single point with spin, and hyperfine couplings, in VASP (155 atoms): 1,706 s on 16 vCPUs (Intel Xeon).", "HSE06 single point with spin, and hyperfine couplings, in VASP (155 atoms): 6,849 s on 32 vCPUs (AMD EPYC)."]}